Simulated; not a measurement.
{"formula": "Zr2Ti5Co2Pd", "space_group": "P4/mbm", "property": "optical response and colour of a metal", "method": {"name": "r²SCAN", "program": "dft", "known_error": "In our tests on 21 metals, its reflectance near 633 nm missed the measured one by 4 percentage points in the median, but by 19 to 28 in copper, TiN and AuAl₂, and in an earlier test by 38 in VN."}, "notes": ["The spectrum is that of independent particles, without local fields or spin–orbit coupling. The free electrons' damping isn't calculated, but taken as 0.1 eV. The transitions between bands are smeared by 0.1 eV, and their lifetimes, which would smooth peaks and dips, are left out.", "A reflectance is a flat surface's at normal incidence, and the colour is that of its mirror reflection in daylight. They and ε are means over polarisations. The film is free-standing and has that mean ε, and the sunlight is AM1.5G. The sphere is far smaller than the wavelength, and a value for a range is a mean over photon energy. The dip is the lowest clear local minimum from 390 to 750 nm, and its place is only rough.", "The lowest plasmon is taken as the first energy at which ε₁ rises through zero with an ε₂ under 2, or under 5 if that zero is sharp. The strongest peak of energy loss can lie far higher. Over 8 eV ε₁ often grazes zero, so the plasmon can be many eV wide, and another zero could have counted. Its energy hasn't been tested against measurement.", "The remaining notes are on the crystal's structure and ground state.", "r²SCAN puts the magnetic metals Cr, Fe and Co too low in energy beside many of their compounds, so one that has been made can seem unstable, most of all where that element is among its competing phases."], "values": {"unscreened_plasma_energy_of_free_electrons_eV": 2.71, "least_unscreened_plasma_energy_over_polarisations_eV": 1.91, "polarisation_of_plasmon_and_onset": "along c", "lowest_plasmon_eV": 15.02, "interband_onset_eV": null, "reflectance_percent": {"450 nm": 53, "550 nm": 55, "633 nm": 57, "650 nm": 57}, "permittivity_at_633_nm": {"ε1": 0.42, "ε2": 25}, "dip_in_reflectance": {"wavelength_nm": 440, "reflectance_percent": 52}, "interband_ε2": {"0.5 eV": 92, "0.75 eV": 59, "1 eV": 41, "1.25 eV": 32, "1.5 eV": 28, "2 eV": 24, "3 eV": 20, "5 eV": 8.8}, "colour_CIELAB": {"L*": 79, "a*": 1, "b*": 2, "C*": 2}, "sunlight_absorbed_by_an_opaque_piece_percent": 40, "daylight_through_a_10_nm_film_percent": 20, "width_of_hyperbolic_range_eV": 0.0, "absorption_of_a_small_sphere_in_water_um2_per_um3": {"400 to 700 nm": 12, "700 to 1350 nm": 4.8}, "mean_interband_ε2_from_800_to_2500_nm": 46}, "structure": {"cell": {"a": 10.371, "c": 3.094}, "sites": [["Zr", "4g", 0.1765, 0.6765, 0], ["Ti", "2c", 0, 0.5, 0.5], ["Ti", "8j", 0.0605, 0.2089, 0.5], ["Co", "4g", 0.3716, 0.8716, 0], ["Pd", "2a", 0, 0, 0]], "relaxed_in": "r²SCAN", "starting_structure": "a calculated one from the Alexandria database"}, "ground_state": {"method": "r²SCAN", "program": "dft", "energy_above_hull_meV_per_atom": 52, "magnetic_order": "none"}, "notes_on_the_results": {"notes": ["The free electrons' plasma energy is 2.71 eV (1.9 across c and 3.8 along c). The plasmon is given for light polarised along c, where the crystal conducts best. That polarisation's ε₁ first rises through zero at 2.35 eV, but with an ε₂ of 21 that is too damped to count as a plasmon. The lowest zero that is sharp, or has little loss, is the plasmon at 15.02 eV.", "For light polarised along c, the ε₂ of the transitions between bands is already over 1 at 0.3 eV, the lowest energy that is looked at, so no onset is given. A clear window, in which it stays under 1 just above the plasmon, is looked for only where the plasmon lies under 5 eV.", "At 633 nm, by axis, ε is 1.5 + 24i across c and −1.7 + 26i along c. Depending on the polarisation, it reflects 55% across c and 59% along c, a contrast of 4 points.", "The absorption of a small sphere of it in water has no strong, clear peak between 0.5 and 5 eV, but rises to 59 μm² per μm³ by 5 eV. The sphere's plasmon needs ε₁ near −3.5 and a small ε₂.", "From 1.63 eV to 2.35 eV, ε₁ is negative for one polarisation and positive for another, and that is the widest of several such stretches. But to count as hyperbolic it has to be larger in size than ε₂ in both, and no such range is 0.05 eV wide. Within that stretch it comes nearest at 1.96 eV, where ε is 1.5 + 24i across c and −1.8 + 26i along c."]}, "run_times": {"this_property": ["r²SCAN single point with independent-particle optics (20 atoms, 180 k-points, 90-point k-mesh for the optics, 341 bands, k·p interpolation between the k-points): 10 min on 4 vCPUs (Intel Xeon)."]}}